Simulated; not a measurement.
{"formula": "TaMnIrPt", "space_group": "Pmmm", "property": "surface energy and work function", "of": {"face": "(0 0 1)", "terminations": ["TaIr, with MnPt at 2.02 Å beneath it as cut", "MnPt, with TaIr at 2.02 Å beneath it as cut"]}, "method": {"name": "r²SCAN on a slab", "program": "dft", "known_error": "In our r²SCAN tests on four faces of Fe and Ni, work functions were 0.25 to 1.0 eV too low, and Fe's mean surface energy matched measurement; other magnets' are untested."}, "notes": ["The slab was started in the crystal's magnetic order, and no other was tried at the face.", "The surface stress is rough: in our test on one face of a metal, it went from 0.8 to 1.9 N/m with the mesh and the thickness.", "The moments are sizes, for each element's outermost atoms, however deep those lie. Each is within a sphere whose radius is about 0.4 of its atom's shortest bond, so a change in that bond at the face changes the value by that alone.", "The cut breaks 13.5 Ir–Pt (2.80 Å), 13.5 Mn–Ir (2.78 Å), 13.5 Ta–Mn (2.80 Å) and 13.5 Ta–Pt (2.78 Å) bonds per nm², for the two new faces together.", "The slab's two sides differ, so its energy and stress are their means, and any pair of numbers is in the order of the terminations.", "The slab is bare and stoichiometric. A learned potential (PET-OMat) chose its cut and starting positions, from which r²SCAN relaxed it, with its middle held. A reconstruction may have been missed, and no other thickness was tried.", "The values leave out spin–orbit coupling.", "The remaining notes are on the crystal's structure and ground state.", "r²SCAN can give a metal moments that are too large, or that the real one lacks, and can choose the wrong order."], "structure": {"cell": {"a": 3.879, "b": 3.816, "c": 4.036}, "sites": [["Ta", "1a", 0, 0, 0], ["Mn", "1d", 0.5, 0, 0.5], ["Ir", "1f", 0.5, 0.5, 0], ["Pt", "1g", 0, 0.5, 0.5]], "relaxed_in": "r²SCAN", "starting_structure": "a calculated one from the Alexandria database", "slab": {"atoms": 12, "thickness_A": 12.1, "surface_cell": {"a": 3.88, "b": 3.82, "gamma": 90.0}}}, "values": {"mean_surface_energy_J_per_m2": 2.48, "work_function_eV": [4.84, 4.6], "mean_tensile_surface_stress_averaged_over_directions_N_per_m": 5.1, "outer_atoms_move_out_from_slab_middle_A": [{"Ta": 0.11, "Ir": -0.09}, {"Mn": 0.33, "Pt": -0.06}], "moment_within_spheres_of_topmost_atoms_μB": [{"Ta": 0.24, "Mn": 3.49}, {"Ta": 0.25, "Mn": 4.29}], "their_moment_within_spheres_in_the_crystal_μB": [{"Ta": 0.42, "Mn": 3.36}, {"Ta": 0.42, "Mn": 3.36}]}, "ground_state": {"method": "r²SCAN", "program": "dft", "energy_above_hull_meV_per_atom": 91, "magnetic_order": "ferromagnetic"}, "run_times": {"this_property": ["The learned potential PET-OMat, first guess at the structure, which DFT may not use (4 atoms): 9 s on 4 vCPUs (AMD EPYC).", "The learned potential PET-OMat, screening and relaxations of candidate slabs, 3 runs (at most 96 atoms): from 24 s (1 face) to 71 s (12 faces) on 16 vCPUs (Intel Xeon), summing to 2.0 min.", "r²SCAN relaxation in a fixed cell, 3 runs (spin-polarised, cell with vacuum): from 48 s (20 atoms, 49 k-points, 7 steps) to 68 s (12 atoms, 100 k-points, 5 steps) on 16 vCPUs, summing to 2.9 min.", "r²SCAN single point, 6 runs (spin-polarised): from 15 s (4 atoms, 3,570 k-points) to 82 s (20 atoms, 100 k-points, cell with vacuum) on 16 vCPUs, summing to 4.0 min.", "Together these used 2.4 vCPU-hours.", "These runs were for 3 cuts of its faces together."]}}